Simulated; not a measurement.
{"formula": "Ba8Mg2Ag", "space_group": "C2/m", "property": "relaxed structure and formation energy", "method": {"name": "r²SCAN", "program": "dft", "known_error": "On alloys and other crystals with few anions or none in our tests, it missed measured formation enthalpies by 0.05 eV per atom and volumes by 1.5% on average. Its competing phases and elements may have used any of our builds. Put on one zero, their energies agreed within 0.13 meV per atom in nine of ten, but about one magnetic run in fifty ended in another state."}, "notes": ["A learned potential took the relaxation's first steps, and DFT finished it. No distortion of lower symmetry was looked for, except any that an order of spins or orbitals brings, so the crystal may be unstable against one.", "In our tests the cohesive energies of 22 transition metals missed by 0.4 eV per atom on average, and a compound carries its elements' errors in proportion.", "The states at the Fermi level are averaged over about 0.1 eV.", "A label such as Ba1 counts that element's sites, in the structure's order.", "Our list of phases has no other structure of this formula, so none was compared."], "caution": "Some of these results are doubtful; see the notes after them.", "values": {"formation_energy_eV_per_atom": null, "energy_above_hull_meV_per_atom": null, "cohesive_energy_eV_per_atom": 2.1, "band_gap_eV": 0.0, "states_at_fermi_level_per_eV_per_atom": 0.83, "unenhanced_sommerfeld_coefficient_mJ_per_K2_per_mol_of_atoms": 1.95, "density_g_per_cm3": 3.81, "volume_Å3_per_atom": 49.7, "magnetic_order": "antiferromagnetic", "kind_of_order_is_decided_in_this_method": true, "net_moment_μB_per_formula_unit": 0.0, "dimensions_of_bonding": 3, "is_polar": false, "nearest_neighbours_Å": {"Ba–Ag": 3.44, "Ba–Mg": 3.7}, "neighbours": {"Ba1": "1 Ag at 3.50 Å, 8 Ba at 4.08 to 4.52 Å and 2 Mg at 4.08 Å", "Ba2": "1 Ag at 3.44 Å, 3 Mg (1 at 3.85 and 2 at 3.90 Å) and 7 Ba at 4.17 to 4.46 Å", "Ba3": "3 Mg (1 at 3.70 and 2 at 4.01 Å) and 8 Ba at 4.17 to 4.51 Å", "Ba4": "2 Ag at 3.69 Å, 1 Mg at 3.70 Å and 6 Ba at 3.86 to 4.66 Å", "Mg": "9 Ba at 3.70 to 4.08 Å", "Ag": "8 Ba (2 at 3.44, 2 at 3.50 and 4 at 3.69 Å) [cube]"}, "lowest_mixture_of_other_formulas": [{"formula": "Ba", "share_of_atoms": 0.545}, {"formula": "BaMg2", "space_group": "P6_3/mmc", "share_of_atoms": 0.273, "formation_energy_eV_per_atom": null, "structure_is_from": "the Materials Project"}, {"formula": "BaAg", "space_group": "Pnma", "share_of_atoms": 0.182, "formation_energy_eV_per_atom": null, "structure_is_from": "the Materials Project"}], "energy_above_that_mixture_meV_per_atom": null}, "structure": {"cell": {"a": 21.927, "b": 6.295, "c": 8.318, "beta": 107.75}, "sites": [["Ba", "4i", 0.0909, 0, 0.4263], ["Ba", "4i", 0.1516, 0, 0.9611], ["Ba", "4i", 0.2904, 0, 0.6977], ["Ba", "4i", 0.4779, 0, 0.2076], ["Mg", "4i", 0.3203, 0, 0.2836], ["Ag", "2a", 0, 0, 0]], "relaxed_in": "r²SCAN", "before_relaxation": {"source": "a calculated one from the Alexandria database", "space_group": "C2/m", "cell": {"a": 21.723, "b": 6.212, "c": 8.37, "beta": 107.2}, "sites": [["Ba", "4i", 0.0931, 0, 0.4291], ["Ba", "4i", 0.1564, 0, 0.9641], ["Ba", "4i", 0.2926, 0, 0.6983], ["Ba", "4i", 0.4741, 0, 0.2071], ["Mg", "4i", 0.3172, 0, 0.2841], ["Ag", "2a", 0, 0, 0]]}}, "notes_on_the_results": {"notes": ["The hull is built from a list of measured and predicted phases of these elements, in the same method. Most of those were relaxed by a learned potential and then loosely by DFT, which in a few left the potential's cell as it was. Unlike the crystal, the competing phases and elements weren't searched for opposed orders of spins that no one atom holds, which could lower some of them.", "The formation energy is relative to bcc Ba, hcp Mg and fcc Ag. The magnetic state that is counted for Ba may not be the lowest in this method, and a lower one would raise the formation energy.", "The relaxed crystal is itself among the listed phases, one from Alexandria.", "Each spin is spread over several atoms or lies between them. The spin density's absolute value adds up to 4.85 μB per formula unit, and the moments within atomic spheres, without their signs, to 0.39. The state that counts as parallel spins has a net moment of 1.71 μB per formula unit, though part of that state's own spin density is opposed, so that its absolute value adds up to 4.18. DFT often gives a metal weak moments that the real one lacks, so this one's may not be real.", "In its magnetic order, a distortion strains the crystal by up to 0.3% and shifts atoms by up to 0.03 Å, which is averaged out in the structure that is given."]}, "run_times": {"relaxation_and_ground_state": ["The learned potential PET-MAD, first guess at the structure, which DFT may not use (11 atoms): 10 s on 4 vCPUs (Intel Xeon).", "r²SCAN single point, 2 runs (11 atoms): 18 s (72 k-points, light settings) and 41 s (20 k-points, spin-polarised) on 4 vCPUs (AMD EPYC).", "r²SCAN single point, 8 runs (spin-polarised, light settings): from 21 s (11 atoms, 72 k-points) to 2.5 min (22 atoms, 36 k-points) on 16 vCPUs (AMD EPYC), summing to 8.1 min.", "r²SCAN relaxation, 4 runs (11 atoms): from 14 s (200 k-points, 2 steps) to 71 s (72 k-points, spin-polarised, 6 steps) on 16 vCPUs (AMD EPYC), summing to 2.7 min.", "r²SCAN single point, 21 runs (spin-polarised, light settings): from 47 s (11 atoms, 36 k-points) to 7.9 min (22 atoms, 18 k-points) on 4 vCPUs (Intel Xeon), summing to 75 min.", "r²SCAN single point, 7 runs (22 atoms, spin-polarised): from 2.2 min to 11 min (both of those: 120 k-points) on 16 vCPUs (Intel Xeon), summing to 51 min.", "r²SCAN relaxation (22 atoms, 120 k-points, spin-polarised, 10 steps): 42 min on 16 vCPUs (Intel Xeon).", "r²SCAN single point with band energies (22 atoms, 120 k-points, bands at 154 k-points, spin-polarised): 18 min on 16 vCPUs (Intel Xeon).", "Together these used 38 vCPU-hours."]}}